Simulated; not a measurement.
{"formula": "Rb3HoEr2O6", "space_group": "C2/m", "property": "effective masses", "method": {"name": "r²SCAN without spin–orbit coupling or phonons, as the bare bands' conductivity masses, averaged over each edge's carriers at 300 K", "program": "Our DFT code and BoltzTraP2 26.3.1", "known_error": "We have no test with 4f electrons in the core, and in our tests against HSE06 with spin–orbit coupling, r²SCAN's mean masses were 8% off for the electrons of 12 semiconductors and 13% off for the holes of nine, which were mostly too light."}, "notes": ["A carrier's mass is the harmonic mean over directions.", "The distance to the next band is the least at one k-point, among the states within 0.1 eV of the edge.", "Real 4f levels, which are left out, can lie within the gap, and then take the place of a band edge.", "Coordinates of k are in the reciprocal axes of the conventional cell.", "The remaining notes are on the crystal's structure and ground state.", "Ho and Er are calculated as trivalent, with their 4f electrons held in the core, so those moments and levels are left out. Their PAW files are pslibrary's, regenerated with an added f projector that was set by agreement with VASP.", "The gap in r²SCAN is usually too narrow, but the 4f levels that are left out, above all Pr's and Tb's, can really lie inside a wide gap, and make the real one narrower still."], "structure": {"cell": {"a": 5.962, "b": 10.326, "c": 6.793, "beta": 107.01}, "sites": [["Rb", "2a", 0, 0, 0], ["Rb", "4g", 0, 0.3333, 0], ["Ho", "2d", 0, 0.5, 0.5], ["Er", "4h", 0, 0.1667, 0.5], ["O", "4i", 0.2234, 0, 0.6744], ["O", "8j", 0.2255, 0.3327, 0.6744]], "relaxed_in": "r²SCAN", "starting_structure": "a calculated one from the Alexandria database"}, "values": {"electron_mass_mₑ": 0.57, "electron_masses_by_direction_mₑ": {"along a": 0.54, "along b": 0.54, "normal to the ab plane": 0.65}, "electron_density_of_states_mass_mₑ": 1.3, "effective_density_of_conduction_states_at_300_K_per_cm3": 3.7e+19, "conduction_bottom_at": "zone-boundary point k = (0, 1, 0)", "distance_to_the_next_conduction_band_eV": 0.93, "hole_mass_mₑ": 2.2, "hole_masses_by_direction_mₑ": {"along a": 1.9, "along b": 1.9, "normal to the ab plane": 3.5}, "hole_density_of_states_mass_mₑ": 6.6, "effective_density_of_valence_states_at_300_K_per_cm3": 4.3e+20, "valence_top_at": "Γ", "distance_to_the_next_valence_band_eV": 0.0}, "ground_state": {"method": "r²SCAN", "program": "our DFT code", "energy_above_hull_meV_per_atom": 0, "magnetic_order_without_4f_moments": "none"}, "notes_on_the_results": {"notes": ["Two bands meet at the valence top, to within 5 meV."]}, "run_times": {"this_property": ["Our DFT code, r²SCAN single point with band energies, 5 runs (12 atoms, 48 k-points): from 9 s (bands at 257 k-points) to 18 s (bands at 320 k-points) on 16 vCPUs (Intel Xeon), summing to 59 s.", "BoltzTraP2, band interpolation and Boltzmann transport (12 atoms, 8 bands, 581 irreducible k-points): 14 s on 4 vCPUs (AMD EPYC).", "Together these used 17 vCPU-minutes."]}}